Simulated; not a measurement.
{"formula": "CaCu2F8", "space_group": "I422", "property": "orbital make-up of the electronic states", "method": {"name": "r²SCAN, with Löwdin's projections of the states", "program": "our DFT code", "known_error": "In our tests on 61 crystals, our DFT code and VASP agreed within 0.05 eV on a centre and 1 point on a share nine times in ten, but another choice of orbitals often changes a share by 10 to 60% of itself, and typically moves a centre by 0.1 eV, or by 0.3 for an early metal's d and 0.7 for a metal's p."}, "notes": ["Our DFT code projects the states on free atoms' orbitals, made orthogonal by Löwdin's method, and our own script averages over energy, so counts and shares are approximate.", "A shell's centre is the mean energy of the middle 80% of its filled states, over all its element's atoms, and its marks are the means around their 10% and 90% points. Its count includes its share of the bonds, so a formally empty shell has one too.", "What a shell has below the lowest energy that is counted, as in the 2s bands of N, O and F, is left out, so its count can be short.", "Energies are from the valence-band top, and states are counted down to −12 eV. A shell may have gaps between its marks, so its centre is a mean and needn't be a level. Weight in a distant band can pull a mark far out, and the centre too.", "The shares of the highest filled and the lowest empty state are means over any states that are degenerate with them. Those within 0.3 eV can differ, since a flatter band nearby can outweigh that state.", "The rest of the states lies in shells that aren't named, such as most elements' outer s, or in no orbital, as between the atoms. Most metals' empty p shells aren't projected on, so their neighbours' counts and shares take in part of that weight.", "The empty d shell of Ca is projected on for the shares, and not for the counts.", "The d shell of Ca is wide enough to take in part of the neighbours' states, so its weight in the filled states can be too high.", "The remaining notes are on the crystal's structure and ground state.", "In our tests on oxides and fluorides of Cu or Ag that is beyond divalent, the gap in r²SCAN was typically 45 to 65% narrower than HSE06's, which may itself be too wide."], "values": {"filled_shells": {"Cu 3d": {"electrons_per_atom": 8.8, "centre_eV": -2.08, "lower_mark_eV": -4.7, "upper_mark_eV": -0.2}, "F 2p": {"electrons_per_atom": 5.6, "centre_eV": -2.09, "lower_mark_eV": -4.4, "upper_mark_eV": -0.4}}, "shares_within_0.3_eV_of_the_valence_band_top_percent": {"F 2p": 51, "Cu 3d": 47, "the rest": 2}, "shares_within_0.3_eV_of_the_conduction_band_bottom_percent": {"F 2p": 49, "Cu 3d": 47, "Ca 3d": 1, "the rest": 3}, "shares_of_the_highest_filled_state_percent": {"F 2p": 55, "Cu 3d": 44, "the rest": 2}, "shares_of_the_lowest_empty_state_percent": {"Cu 3d": 48, "F 2p": 46, "Ca 3d": 2, "the rest": 4}}, "structure": {"cell": {"a": 5.328, "c": 10.213}, "sites": [["Ca", "2a", 0, 0, 0], ["Cu", "4d", 0, 0.5, 0.25], ["F", "16k", 0.1607, 0.327, 0.8698]], "relaxed_in": "r²SCAN", "starting_structure": "a calculated one from the Alexandria database"}, "ground_state": {"method": "r²SCAN", "program": "our DFT code", "energy_above_hull_meV_per_atom": 75, "magnetic_order": "none"}, "notes_on_the_results": {"notes": ["The remaining notes are on the crystal's structure and ground state.", "The crystal's relaxation began in space group I222 with 11 atoms in the primitive cell, and ended within 0.03 Å of the higher symmetry of space group I422."]}, "run_times": {"this_property": ["Our DFT code, r²SCAN single point with density of states, 2 runs (11 atoms, 6×6×6 k-mesh, 12×12×12 k-mesh for the density of states): 23 to 26 s each on 16 vCPUs (AMD EPYC).", "Of these, the runs added for the analysis of the shells (methods run: r²SCAN) used 6.9 vCPU-minutes.", "Of these, the runs added for the analysis of the band edges (methods run: r²SCAN) used 6.1 vCPU-minutes.", "A calculation may also rest on runs that weren't added for it."]}}